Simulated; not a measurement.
{"series": "Core levels after adsorption of SiHMe3 on monoclinic ZrO₂(-111)", "what_changes": "how the surface is ended", "about": "These values are gathered from the members' own records, and the series may have further members that aren't given here. A pair of members is compared in the methods that have both. The methods disagree on it if two put it in opposite orders, each by more than any stated margin, and it's otherwise too close to tell if one is within that margin. Signs are counted likewise. A percentage is null where the mean size is within the margin. Agreement between methods doesn't show that they're right.", "quantities": [{"quantity": "Si 2p3/2 binding energy from the clean face's vacuum level, in eV", "methods_and_checks": ["Plane-wave PAW DFT in VASP 6.6.1, as the difference of total energies with and without a core hole, corrected on a surface for the hole's periodic images. Each functional takes the same structure, which r²SCAN+rVV10 in our DFT code relaxed, mostly from a learned potential's proposal. Each element's binding energies are tied to one measured line, so the functionals' agreement on their size shows little, and it's their changes between members that test them. The runs have a frozen core, and on our test molecules r²SCAN's 2p shifts of Al, Si, P and S were on average 6 to 7% larger than all-electron PySCF's, by up to 0.6 eV, and some metals' were off by as large a share or more. A small shift whose initial- and final-state parts nearly cancel can be off by a larger one. A member with unlike atoms of an element gives the sort that its note names. Unless the quantity names an element, that atom can be of another element from one member to the next, as the one that binds comes first. Outside metals each face has its own zero, its vacuum level, so a change of binding energy between faces includes that of their potentials, and spectra wouldn't show it as it stands. Members can differ in their site and coverage, and their own records have the known errors."], "members": [{"member": "bare monoclinic ZrO₂(-111)", "note": "2p3/2 of Si in SiHMe3, bonded to H and 3 C; its sort is unchecked against measurements", "r²SCAN": 105.9, "HSE06": 105.96, "PBEsol": 105.85}, {"member": "hydroxylated monoclinic ZrO₂(-111), with 4.5 bridging OH per nm²", "note": "2p3/2 of Si in SiHMe3, bonded to H and 3 C; its sort is unchecked against measurements", "r²SCAN": 105.45, "HSE06": 105.49, "PBEsol": 105.41}], "agreement": {"margin": 0.1, "all methods": {"on_each_member's_sign": {"agree": 2, "disagree": 0}, "on_each_pair's_order": {"agree": 1, "disagree": 0}}, "HSE06 against r²SCAN": {"on_each_member's_sign": {"agree": 2, "disagree": 0}, "on_each_pair's_order": {"agree": 1, "disagree": 0}, "mean_difference": 0.05, "mean_absolute_difference_as_percent_of_the_mean_size": 0.0, "mean_absolute_difference_in_changes_between_members_as_percent_of_their_mean_size": 4.4}, "PBEsol against r²SCAN": {"on_each_member's_sign": {"agree": 2, "disagree": 0}, "on_each_pair's_order": {"agree": 1, "disagree": 0}, "mean_difference": -0.045, "mean_absolute_difference_as_percent_of_the_mean_size": 0.0, "mean_absolute_difference_in_changes_between_members_as_percent_of_their_mean_size": 2.2}}}, {"quantity": "shift from free SiHMe3's Si bonded to H and 3 C, in eV", "methods_and_checks": ["Plane-wave PAW DFT in VASP 6.6.1, as the difference of total energies with and without a core hole, corrected on a surface for the hole's periodic images. Each functional takes the same structure, which r²SCAN+rVV10 in our DFT code relaxed, mostly from a learned potential's proposal. Each element's binding energies are tied to one measured line, so the functionals' agreement on their size shows little, and it's their changes between members that test them. The runs have a frozen core, and on our test molecules r²SCAN's 2p shifts of Al, Si, P and S were on average 6 to 7% larger than all-electron PySCF's, by up to 0.6 eV, and some metals' were off by as large a share or more. A small shift whose initial- and final-state parts nearly cancel can be off by a larger one. A member with unlike atoms of an element gives the sort that its note names. Unless the quantity names an element, that atom can be of another element from one member to the next, as the one that binds comes first. Outside metals each face has its own zero, its vacuum level, so a change of binding energy between faces includes that of their potentials, and spectra wouldn't show it as it stands. Members can differ in their site and coverage, and their own records have the known errors."], "members": [{"member": "bare monoclinic ZrO₂(-111)", "note": "2p3/2 of Si in SiHMe3, bonded to H and 3 C; counted from free SiHMe3's Si bonded to H and 3 C; its sort is unchecked against measurements", "r²SCAN": -0.07, "HSE06": -0.03, "PBEsol": -0.14}, {"member": "hydroxylated monoclinic ZrO₂(-111), with 4.5 bridging OH per nm²", "note": "2p3/2 of Si in SiHMe3, bonded to H and 3 C; counted from free SiHMe3's Si bonded to H and 3 C; its sort is unchecked against measurements", "r²SCAN": -0.52, "HSE06": -0.49, "PBEsol": -0.58}], "agreement": {"margin": 0.1, "all methods": {"on_each_member's_sign": {"agree": 1, "disagree": 0, "too_close_to_tell": 1}, "on_each_pair's_order": {"agree": 1, "disagree": 0}}, "HSE06 against r²SCAN": {"on_each_member's_sign": {"agree": 1, "disagree": 0, "too_close_to_tell": 1}, "on_each_pair's_order": {"agree": 1, "disagree": 0}, "mean_difference": 0.035, "mean_absolute_difference_as_percent_of_the_mean_size": 11.9, "mean_absolute_difference_in_changes_between_members_as_percent_of_their_mean_size": 2.2}, "PBEsol against r²SCAN": {"on_each_member's_sign": {"agree": 1, "disagree": 0, "too_close_to_tell": 1}, "on_each_pair's_order": {"agree": 1, "disagree": 0}, "mean_difference": -0.065, "mean_absolute_difference_as_percent_of_the_mean_size": 22.0, "mean_absolute_difference_in_changes_between_members_as_percent_of_their_mean_size": 2.2}}}, {"quantity": "C 1s binding energy from the clean face's vacuum level, in eV", "methods_and_checks": ["Plane-wave PAW DFT in VASP 6.6.1, as the difference of total energies with and without a core hole, corrected on a surface for the hole's periodic images. Each functional takes the same structure, which r²SCAN+rVV10 in our DFT code relaxed, mostly from a learned potential's proposal. Each element's binding energies are tied to one measured line, so the functionals' agreement on their size shows little, and it's their changes between members that test them. The runs have a frozen core, and on our test molecules r²SCAN's 2p shifts of Al, Si, P and S were on average 6 to 7% larger than all-electron PySCF's, by up to 0.6 eV, and some metals' were off by as large a share or more. A small shift whose initial- and final-state parts nearly cancel can be off by a larger one. A member with unlike atoms of an element gives the sort that its note names. Unless the quantity names an element, that atom can be of another element from one member to the next, as the one that binds comes first. Outside metals each face has its own zero, its vacuum level, so a change of binding energy between faces includes that of their potentials, and spectra wouldn't show it as it stands. Members can differ in their site and coverage, and their own records have the known errors."], "members": [{"member": "bare monoclinic ZrO₂(-111)", "note": "1s of C in SiHMe3, bonded to 3 H and Si; its sort is unchecked against measurements", "r²SCAN": 289.68, "HSE06": 289.73, "PBEsol": 289.7}, {"member": "hydroxylated monoclinic ZrO₂(-111), with 4.5 bridging OH per nm²", "note": "1s of C in SiHMe3, bonded to 3 H and Si; its sort is unchecked against measurements", "r²SCAN": 289.35, "HSE06": 289.39, "PBEsol": 289.36}], "agreement": {"margin": 0.1, "all methods": {"on_each_member's_sign": {"agree": 2, "disagree": 0}, "on_each_pair's_order": {"agree": 1, "disagree": 0}}, "HSE06 against r²SCAN": {"on_each_member's_sign": {"agree": 2, "disagree": 0}, "on_each_pair's_order": {"agree": 1, "disagree": 0}, "mean_difference": 0.045, "mean_absolute_difference_as_percent_of_the_mean_size": 0.0, "mean_absolute_difference_in_changes_between_members_as_percent_of_their_mean_size": 3.0}, "PBEsol against r²SCAN": {"on_each_member's_sign": {"agree": 2, "disagree": 0}, "on_each_pair's_order": {"agree": 1, "disagree": 0}, "mean_difference": 0.015, "mean_absolute_difference_as_percent_of_the_mean_size": 0.0, "mean_absolute_difference_in_changes_between_members_as_percent_of_their_mean_size": 3.0}}}, {"quantity": "shift from free SiHMe3's C bonded to 3 H and Si, in eV", "methods_and_checks": ["Plane-wave PAW DFT in VASP 6.6.1, as the difference of total energies with and without a core hole, corrected on a surface for the hole's periodic images. Each functional takes the same structure, which r²SCAN+rVV10 in our DFT code relaxed, mostly from a learned potential's proposal. Each element's binding energies are tied to one measured line, so the functionals' agreement on their size shows little, and it's their changes between members that test them. The runs have a frozen core, and on our test molecules r²SCAN's 2p shifts of Al, Si, P and S were on average 6 to 7% larger than all-electron PySCF's, by up to 0.6 eV, and some metals' were off by as large a share or more. A small shift whose initial- and final-state parts nearly cancel can be off by a larger one. A member with unlike atoms of an element gives the sort that its note names. Unless the quantity names an element, that atom can be of another element from one member to the next, as the one that binds comes first. Outside metals each face has its own zero, its vacuum level, so a change of binding energy between faces includes that of their potentials, and spectra wouldn't show it as it stands. Members can differ in their site and coverage, and their own records have the known errors."], "members": [{"member": "bare monoclinic ZrO₂(-111)", "note": "1s of C in SiHMe3, bonded to 3 H and Si; counted from free SiHMe3's C bonded to 3 H and Si; its sort is unchecked against measurements", "r²SCAN": -0.24, "HSE06": -0.21, "PBEsol": -0.28}, {"member": "hydroxylated monoclinic ZrO₂(-111), with 4.5 bridging OH per nm²", "note": "1s of C in SiHMe3, bonded to 3 H and Si; counted from free SiHMe3's C bonded to 3 H and Si; its sort is unchecked against measurements", "r²SCAN": -0.58, "HSE06": -0.55, "PBEsol": -0.62}], "agreement": {"margin": 0.1, "all methods": {"on_each_member's_sign": {"agree": 2, "disagree": 0}, "on_each_pair's_order": {"agree": 1, "disagree": 0}}, "HSE06 against r²SCAN": {"on_each_member's_sign": {"agree": 2, "disagree": 0}, "on_each_pair's_order": {"agree": 1, "disagree": 0}, "mean_difference": 0.03, "mean_absolute_difference_as_percent_of_the_mean_size": 7.3, "mean_absolute_difference_in_changes_between_members_as_percent_of_their_mean_size": 0.0}, "PBEsol against r²SCAN": {"on_each_member's_sign": {"agree": 2, "disagree": 0}, "on_each_pair's_order": {"agree": 1, "disagree": 0}, "mean_difference": -0.04, "mean_absolute_difference_as_percent_of_the_mean_size": 9.8, "mean_absolute_difference_in_changes_between_members_as_percent_of_their_mean_size": 0.0}}}, {"quantity": "shift from the substrate's own line, of a surface atom that the species has changed, in eV", "methods_and_checks": ["Plane-wave PAW DFT in VASP 6.6.1, as the difference of total energies with and without a core hole, corrected on a surface for the hole's periodic images. Each functional takes the same structure, which r²SCAN+rVV10 in our DFT code relaxed, mostly from a learned potential's proposal. Each element's binding energies are tied to one measured line, so the functionals' agreement on their size shows little, and it's their changes between members that test them. The runs have a frozen core, and on our test molecules r²SCAN's 2p shifts of Al, Si, P and S were on average 6 to 7% larger than all-electron PySCF's, by up to 0.6 eV, and some metals' were off by as large a share or more. A small shift whose initial- and final-state parts nearly cancel can be off by a larger one. A member with unlike atoms of an element gives the sort that its note names. Unless the quantity names an element, that atom can be of another element from one member to the next, as the one that binds comes first. Outside metals each face has its own zero, its vacuum level, so a change of binding energy between faces includes that of their potentials, and spectra wouldn't show it as it stands. Members can differ in their site and coverage, and their own records have the known errors."], "members": [{"member": "bare monoclinic ZrO₂(-111)", "note": "3d5/2 of surface Zr bonded to 6 O and H; its sort is unchecked against measurements", "r²SCAN": -0.01, "HSE06": 0.0, "PBEsol": -0.02}, {"member": "hydroxylated monoclinic ZrO₂(-111), with 4.5 bridging OH per nm²", "note": "3d5/2 of surface Zr bonded to 6 O and H; its sort is unchecked against measurements", "r²SCAN": -0.27, "HSE06": -0.28, "PBEsol": -0.25}], "agreement": {"margin": 0.1, "all methods": {"on_each_member's_sign": {"agree": 1, "disagree": 0, "too_close_to_tell": 1}, "on_each_pair's_order": {"agree": 1, "disagree": 0}}, "HSE06 against r²SCAN": {"on_each_member's_sign": {"agree": 1, "disagree": 0, "too_close_to_tell": 1}, "on_each_pair's_order": {"agree": 1, "disagree": 0}, "mean_difference": 0.0, "mean_absolute_difference_as_percent_of_the_mean_size": 7.1, "mean_absolute_difference_in_changes_between_members_as_percent_of_their_mean_size": 7.7}, "PBEsol against r²SCAN": {"on_each_member's_sign": {"agree": 1, "disagree": 0, "too_close_to_tell": 1}, "on_each_pair's_order": {"agree": 1, "disagree": 0}, "mean_difference": 0.005, "mean_absolute_difference_as_percent_of_the_mean_size": 10.7, "mean_absolute_difference_in_changes_between_members_as_percent_of_their_mean_size": 11.5}}}]}